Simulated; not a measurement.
{"formula": "MgBr2", "space_group": "P-3m1", "property": "relaxed structure and ground state", "method": {"name": "r²SCAN", "program": "VASP 6.6.1", "in_general": "The crystal is relaxed with density functional theory in VASP, a plane-wave PAW code, using r²SCAN, a meta-GGA functional, with spin. DFT starts from a learned potential's guess (PET-MAD or PET-OMat) where that lies near the starting structure, and from the starting structure too where the guess goes far. A few collinear magnetic orders are tried wherever a moment survives, and the relaxation keeps the starting symmetry unless such an order lowers it. All this is at 0 K, for perfectly ordered crystals, without zero-point energy, spin–orbit coupling, a Hubbard U or long-range dispersion forces. VASP gives the energies, forces and stresses, and our own optimiser moves the atoms and the cell, with the stress corrected for the finite cutoff."}, "structure": {"cell": {"a": 3.845, "c": 6.526}, "sites": [["Mg", "1a", 0, 0, 0], ["Br", "2d", "1/3", "2/3", 0.229]], "relaxed_in": "r²SCAN", "starting_structure": "a calculated one from the Materials Project", "before_relaxation": {"space_group": "P-3m1", "cell": {"a": 3.857, "c": 6.402}, "sites": [["Mg", "1a", 0, 0, 0], ["Br", "2d", "1/3", "2/3", 0.2335]]}}, "values": {"volume_Å3_per_atom": 27.84, "density_g_per_cm3": 3.66, "formation_energy_eV_per_atom": -1.719, "cohesive_energy_eV_per_atom": 3.17, "band_gap_eV": 5.27, "least_direct_gap_eV": 5.27, "magnetic_order": "none"}, "measured": ["Measured at an unlisted temperature: a = 3.810 Å and c = 6.260 Å (Wyckoff, Crystal Structures, volume 1, 1963; COD 9009107). The relaxed volume is 6.2% larger. Only the cell is compared, since that entry's coordinates are uncertain."], "notes_on_the_results": {"notes": ["Relaxed MgBr₂: space group P-3m1, 3 atoms in the primitive cell, 27.84 Å³ per atom, 3.66 g/cm³", "Neighbours: Mg has 6 Br at 2.68 Å [MgBr₆ octahedron]. Br has 3 Mg at 2.68 Å. The shortest Mg–Mg distance is 3.84 Å.", "The strongest bonds, judged by their lengths, form layers, and the shortest contact between those is Br–Br at 4.18 Å.", "Formation energy: −1.719 eV per atom, from hcp Mg (space group P6_3/mmc) and solid Br₂ (space group Cmce).", "Cohesive energy: 3.17 eV per atom, from free atoms. The elements' own are Mg 1.71, Br 1.32. These all leave out spin–orbit coupling, which usually lowers a free atom's energy more than a bound one's, and so would probably lower the crystal's cohesive energy by up to about 0.10 eV per atom.", "Magnetism: no moments survive from a start with parallel spins.", "Band gap (r²SCAN): 5.27 eV, direct, at Γ. The valence bands are as high at a point near k = (0.06, 0, 0), to within 0.01 eV. Here k is in the reciprocal axes of the conventional cell."]}, "run_times": {"this_calculation": ["VASP, r²SCAN single point (3 atoms, 75 k-points, spin-polarised, light settings): 37 s on 4 vCPUs (AMD EPYC).", "The learned potential PET-OMat, finite-difference Hessian to precondition DFT's relaxation, 2 runs (3 atoms): 10 to 11 s each on 4 vCPUs (AMD EPYC).", "VASP, r²SCAN relaxation, 2 runs (3 atoms, 3 steps): 67 s (75 k-points) and 1.8 min (288 k-points) on 4 vCPUs (AMD EPYC).", "VASP, r²SCAN single point with band energies (3 atoms, 144 k-points, bands at 144 k-points): 63 s on 4 vCPUs (AMD EPYC).", "Together these used 20 vCPU-minutes."]}}